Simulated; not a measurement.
{"formula": "MnThSe3", "space_group": "Cmcm", "property": "refractive index and optical absorption", "method": {"name": "r²SCAN by independent particles, moved to HSE06's gap, without excitons, local fields, phonons or spin–orbit coupling", "program": "dft", "known_error": "We have no test on magnets, and in our tests on 54 other crystals with direct gaps over 1.2 eV, it missed the refractive index measured below the gap by 3% on average."}, "notes": ["In a magnet one shift for all transitions is crude, and those within an ion's own shell, which colour many such crystals, are missing.", "Spin–orbit coupling, which is left out, narrows the band gap by an estimated 0.07 eV, and may move the onsets by as much.", "The onsets share the error of HSE06's gap. In our tests on eight chalcogenides of divalent manganese, HSE06 missed the measured gap by 0.3 eV on average, and was about 1 eV too narrow in the one oxide.", "The remaining notes are on the crystal's structure and ground state.", "A non-collinear magnetic order, of which none was calculated, may be lower.", "r²SCAN can choose the wrong magnetic order, or give one to a crystal that really has none."], "caution": "Some of these results are doubtful; see the notes after them.", "structure": {"cell": {"a": 4.053, "b": 12.796, "c": 9.351}, "sites": [["Mn", "4a", 0, 0, 0], ["Th", "4c", 0, 0.2506, 0.25], ["Se", "4c", 0, 0.9172, 0.25], ["Se", "8f", 0, 0.3564, 0.559]], "relaxed_in": "r²SCAN", "starting_structure": "a measured one from the Crystallography Open Database"}, "values": {"refractive_index_at_long_wavelengths": 2.93, "electronic_permittivity": 8.56, "refractive_index_at_589_nm": 3.32, "refractive_index_at_589_nm_by_polarisation": {"along a": 3.34, "along b": 3.32, "along c": 3.3}, "birefringence_at_long_wavelengths": 0.086, "birefringence_at_589_nm": 0.057, "abbe_number": null, "onset_of_direct_absorption_at_1_per_μm_eV": 2.18, "onset_above_band_gap_eV": 0.8, "onset_of_direct_absorption_at_10_per_μm_eV": 2.83, "direct_absorption_at_589_nm_per_μm": 0.24, "efficiency_of_an_ideal_solar_cell_0.5_μm_thick_by_direct_absorption_percent": 10.9}, "ground_state": {"method": "r²SCAN", "program": "dft", "energy_above_hull_meV_per_atom": 7, "magnetic_order": "antiferromagnetic"}, "notes_on_the_results": {"notes": ["Every transition is moved up by 0.54 eV, which makes the least direct gap 1.71 eV, as in HSE06. The band gap in HSE06 is 1.38 eV, and without phonons nothing is absorbed between the two.", "The transition across r²SCAN's least direct gap is forbidden or nearly so: its Kane energy 2|p|²/m is under 0.01 eV. The first transition at that point whose mean Kane energy is 1 eV or more lies 1.35 eV higher.", "Direct absorption that is under 1 per μm, but can still matter in a thick piece, begins at the least direct gap of 1.71 eV.", "Some polarisation reaches 1 per μm at 2.14 eV, and at 2.34 eV all of them do, a spread of 0.20 eV. By axis, it is first reached at 2.33 eV along a, 2.14 eV along b and 2.28 eV along c.", "Up to 9 eV, the mean ε₂, smoothed, has peaks of 9.3 at 3.5 eV and 12 at 5.1 eV.", "Light of 589 nm lies above the direct gap, so the index there is the real part of a complex one, which we haven't tested and which can change fast with the wavelength. The mean index rises by 0.3944 from 656 to 486 nm, for an Abbe number of 5.9, which doesn't count, since the crystal absorbs at or near those wavelengths.", "Sunlight (AM1.5G) offers 33.6 mA/cm² above the band gap of 1.38 eV, of which a film 500 nm thick on a mirror, with no reflection at its front, absorbs 11.2. With only the radiative loss of a perfect absorber with that gap, a film's efficiency would be 10.9%. That counts only direct absorption. With so indirect a gap a real film also absorbs with a phonon's help, as silicon does, and could be far more efficient.", "The order of its spins splits polarisations that the given structure makes alike, so the spread of the onsets is unsure, and the birefringence may owe something to that order.", "The remaining notes are on the crystal's structure and ground state.", "Without a U, the gap in r²SCAN of a compound with moments on an open d shell can be several times too narrow."]}, "run_times": {"this_property": ["HSE06 single point with band energies (20 atoms, 20 k-points, bands at 1 k-point, spin-polarised): 6.4 min on 32 vCPUs (AMD EPYC).", "PBEsol+U single point (20 atoms, 6 k-points, spin-polarised): 9 s on 4 vCPUs (AMD EPYC).", "HSE06 single point (20 atoms, 20 k-points, spin-polarised): 11 min on 16 vCPUs (AMD EPYC).", "r²SCAN single point with independent-particle optics, 2 runs (20 atoms, 80 k-points, spin-polarised): 80 s (1 k-point for the optics, 98 empty bands) and 69 min (157 empty bands) on 16 vCPUs (Intel Xeon).", "Together these used 25 vCPU-hours."]}}